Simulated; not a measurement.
{"formula": "KTlTeF6", "space_group": "P-31c", "property": "relaxed structure and formation energy", "method": {"name": "r²SCAN", "program": "our DFT code", "known_error": "On oxides and halides in our tests, it missed measured formation enthalpies by 0.07 eV per atom and volumes by 1% on average. Its competing phases and elements may have used any of our builds. Put on one zero, their energies agreed within 0.13 meV per atom in nine of ten, but about one magnetic run in fifty ended in another state."}, "notes": ["A learned potential took the relaxation's first steps, and DFT finished it. No distortion of lower symmetry was looked for, except any that an order of spins or orbitals brings, so the crystal may be unstable against one.", "The values with spin–orbit coupling rest on a further run, with no atom moved. All the others leave it out. In our tests on six compounds, our DFT code and VASP differed by 0.01 eV per atom on average in the coupling's effect on the formation energy.", "The hull is built from a list of measured and predicted phases of these elements, in the same method. Most of those were relaxed by a learned potential and then loosely by DFT, which in a few left the potential's cell as it was.", "Without spin–orbit coupling, which lowers free atoms of Tl, Pb, Bi and Po, the cohesive energy is too high.", "The formation energy is relative to bcc K, hcp Tl, trigonal Te and F₂ molecules.", "Our list of phases has no other structure of this formula, so none was compared.", "Without spin–orbit coupling, the gap in r²SCAN of a halide of Tl or Pb is typically about 10% too narrow.", "With spin–orbit coupling a gap in r²SCAN is usually too narrow, so it needn't be nearer the real one than the gap without."], "values": {"formation_energy_eV_per_atom": -2.309, "energy_above_hull_meV_per_atom": 113, "cohesive_energy_eV_per_atom": 3.47, "band_gap_eV": 3.83, "gap_is_direct": false, "least_direct_gap_eV": 4.09, "density_g_per_cm3": 4.35, "volume_Å3_per_atom": 20.58, "magnetic_order": "none", "formation_energy_with_spin_orbit_eV_per_atom": -2.277, "band_gap_with_spin_orbit_eV": 3.55, "least_direct_gap_with_spin_orbit_eV": 3.6, "dimensions_of_bonding": 3, "is_polar": false, "nearest_neighbours_Å": {"Te–F": 2.08, "K–F": 2.68, "Tl–F": 2.8}, "neighbours": {"K": "6 F at 2.68 Å", "Tl": "6 F at 2.80 Å [TlF₆ octahedron, angles 81 to 99°]", "Te": "6 F at 2.08 Å [TeF₆ octahedron, angles 86 to 93°]", "F": "1 Te at 2.08 Å, 1 K at 2.68 Å and 1 Tl at 2.80 Å"}, "lowest_mixture_of_other_formulas": [{"formula": "KTeF5", "space_group": "Pbcm", "share_of_atoms": 0.778, "formation_energy_eV_per_atom": -2.576, "structure_is_from": "the Materials Project"}, {"formula": "TlF", "space_group": "Pbcm", "share_of_atoms": 0.222, "formation_energy_eV_per_atom": -1.882, "structure_is_from": "the Materials Project"}], "energy_above_that_mixture_meV_per_atom": 113}, "structure": {"cell": {"a": 6.574, "c": 9.896}, "sites": [["K", "2c", "1/3", "2/3", 0.25], ["Tl", "2b", 0, 0, 0], ["Te", "2d", "2/3", "1/3", 0.25], ["F", "12i", 0.0655, 0.4018, 0.6357]], "relaxed_in": "r²SCAN", "before_relaxation": {"source": "a calculated one from the Alexandria database", "space_group": "P-31c", "cell": {"a": 6.645, "c": 10.101}, "sites": [["K", "2c", "1/3", "2/3", 0.25], ["Tl", "2b", 0, 0, 0], ["Te", "2d", "2/3", "1/3", 0.25], ["F", "12i", 0.0673, 0.4028, 0.6366]]}}, "notes_on_the_results": {"notes": ["Through its 6 F, Tl shares corners with 6 Te. Through its 6 F, Te shares corners with 6 Tl. That count leaves out K.", "No moments survive from a start with parallel spins.", "The band gap is indirect, from Γ to a point near k = (0.64, −0.32, 0.35). The least direct gap lies at Γ. Here k is in the reciprocal axes of the conventional cell."]}, "run_times": {"relaxation_and_ground_state": ["The learned potential PET-MAD, first guess at the structure, which DFT may not use (18 atoms): 11 s on 4 vCPUs (AMD EPYC).", "Our DFT code, r²SCAN single point, 2 runs (18 atoms): 8 s (18 k-points) and 16 s (24 k-points, spin-polarised) on 4 vCPUs (Intel Xeon).", "Our DFT code, r²SCAN relaxation (18 atoms, 24 k-points, 7 steps): 25 s on 4 vCPUs (Intel Xeon).", "Our DFT code, r²SCAN relaxation (18 atoms, 144 k-points, 2 steps): 19 s on 16 vCPUs (Intel Xeon).", "Our DFT code, r²SCAN single point with band energies (18 atoms, 24 k-points, bands at 50 k-points): 13 s on 16 vCPUs (Intel Xeon).", "Our DFT code, r²SCAN single point with band energies, 2 runs (18 atoms, 24 k-points): 19 s (bands at 22 k-points) and 26 s (bands at 12 k-points) on 4 vCPUs (Intel Xeon).", "Our DFT code, r²SCAN+SOC single point with band energies, 2 runs (18 atoms, 18 k-points): 11 s (with a search for the band edges over many further k-points) and 17 s (bands at 10 k-points) on 16 vCPUs (Intel Xeon).", "Together these used 23 vCPU-minutes."]}}